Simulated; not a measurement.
{"formula": "Pb2O3", "space_group": "P2_1/c", "property": "surface energy and band edges", "of": {"face": "(0 0 1)", "termination": "Pb (out of PbO), with O at 0.64 Å, O (out of PbO) at 1.51 Å, Pb at 1.69 Å, O at 2.17 Å, O at 2.91 Å, Pb at 3.38 Å, PbO at 3.59 Å, O at 4.26 Å, O at 4.44 Å, PbO at 5.10 Å and Pb at 5.32 Å beneath it as cut"}, "method": {"name": "r²SCAN on a slab, with HSE06 for the band edges that are marked so", "program": "dft", "known_error": "In our tests on ten faces, ionisation energies were on average 0.4 eV off in HSE06 and 0.8 in r²SCAN, and up to 1.1 and 1.7 too low (MgO), and seven faces' affinities 0.3 and 0.4 eV off on average, and up to 0.9 and 1.2; the surface energy is untested."}, "notes": ["The cut isn't flat, but goes round some atoms.", "The cut breaks 9.3 Pb–O (2.22 to 2.44 Å) bonds per nm², besides 18.6 Pb–O (2.74 to 3.06 Å) contacts, for the two new faces together.", "The slab is bare and stoichiometric. A learned potential (PET-OMat) chose its cut and starting positions, from which r²SCAN relaxed it, with its middle held. A reconstruction may have been missed.", "The values leave out spin–orbit coupling.", "The remaining notes are on the crystal's structure and ground state.", "The gap in r²SCAN is typically 20 to 30% too narrow, by our tests."], "caution": "Some of these results are doubtful; see the notes after them.", "values": {"surface_energy_J_per_m2": 0.6, "ionisation_energy_eV": 5.53, "electron_affinity_eV": 4.12, "ionisation_energy_hse06_eV": 5.9, "electron_affinity_hse06_eV": 3.9, "gap_at_face_eV": 1.41, "tensile_surface_stress_averaged_over_directions_N_per_m": -0.4, "outer_atoms_move_out_from_slab_middle_A": {"Pb": 0.01}}, "structure": {"cell": {"a": 7.603, "b": 5.672, "c": 7.878, "beta": 113.01}, "sites": [["Pb", "4e", 0.0872, 0.2457, 0.1165], ["Pb", "4e", 0.3876, 0.7421, 0.8498], ["O", "4e", 0.063, 0.0695, 0.3584], ["O", "4e", 0.1906, 0.5899, 0.5511], ["O", "4e", 0.3677, 0.1271, 0.762]], "relaxed_in": "r²SCAN", "starting_structure": "a calculated one from the Materials Project", "slab": {"atoms": 60, "thickness_A": 21.8, "surface_cell": {"a": 5.67, "b": 7.6, "gamma": 90.0}}}, "ground_state": {"method": "r²SCAN", "program": "dft", "energy_above_hull_meV_per_atom": 9, "magnetic_order": "none"}, "notes_on_the_results": {"notes": ["Relaxing forms new Pb–O bonds of 2.24 Å in place of severed ones.", "It moves Pb atoms by up to 1.5 Å, so the values are of a face that has rearranged, and may no longer end as it was cut.", "The remaining notes are on the crystal's structure and ground state.", "Learned potentials relaxed some other structures of this formula and put them higher, and DFT didn't calculate them, so one may still be lower."]}, "run_times": {"this_property": ["The learned potential PET-OMat, first guess at the structure, which DFT may not use (20 atoms): 11 s on 4 vCPUs (AMD EPYC).", "The learned potential PET-OMat, screening and relaxations of candidate slabs, 3 runs (at most 128 atoms): from 89 s (1 face) to 7.8 min (17 faces) on 16 vCPUs, summing to 11 min.", "r²SCAN relaxation in a fixed cell, 6 runs (cell with vacuum): from 47 s (40 atoms, 6 k-points, 4 steps) to 6.5 min (60 atoms, 6 k-points, 8 steps) on 16 vCPUs, summing to 13 min.", "r²SCAN single point, 6 runs (12 k-points, cell with vacuum): from 16 s (40 atoms) to 2.6 min (60 atoms) on 16 vCPUs, summing to 5.4 min.", "r²SCAN single point, 6 runs: from 12 s (20 atoms, 48 k-points) to 2.3 min (40 atoms, 6 k-points, cell with vacuum) on 4 vCPUs, summing to 5.3 min.", "r²SCAN single point with band energies, 3 runs (60 atoms, 12 k-points, bands at 22 k-points, cell with vacuum): 62 s to 3.2 min each on 16 vCPUs (AMD EPYC), summing to 7.2 min.", "r²SCAN single point with band energies, 2 runs (20 atoms, bands at 1 k-point): 18 s (24 k-points) and 31 s (75 k-points) on 4 vCPUs (Intel Xeon).", "HSE06 single point with band energies (20 atoms, 75 k-points, bands at 2 k-points): 6.8 min on 16 vCPUs (AMD EPYC).", "HSE06 single point, 3 runs (40 atoms, 6 k-points, cell with vacuum): 4.0 to 13 min each on 16 vCPUs (AMD EPYC), summing to 27 min.", "Together these used 19 vCPU-hours.", "These runs were for 3 cuts of its faces together."]}}